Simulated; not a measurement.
{"formula": "Na3Tl3CdCl8", "space_group": "R-3m", "property": "orbital make-up of the electronic states", "method": {"name": "r²SCAN+rVV10, with Löwdin's projections of the states", "program": "our DFT code", "known_error": "In our tests on 61 crystals, our DFT code and VASP agreed within 0.05 eV on a centre and 1 point on a share nine times in ten, but another choice of orbitals often changes a share by 10 to 60% of itself, and typically moves a centre by 0.1 eV, or by 0.3 for an early metal's d and 0.7 for a metal's p."}, "notes": ["Our DFT code projects the states on free atoms' orbitals, made orthogonal by Löwdin's method, and our own script averages over energy, so counts and shares are approximate.", "A shell's centre is the mean energy of the middle 80% of its filled states, over all its element's atoms, and its marks are the means around their 10% and 90% points. Its count includes its share of the bonds, so a formally empty shell has one too.", "In our tests against measurement (in arXiv:1505.05245 and arXiv:2007.11150), r²SCAN put the d states of Zn and Cd 1.6 to 3.2 eV too high.", "Energies are from the valence-band top, and states are counted down to −17 eV. A shell may have gaps between its marks, so its centre is a mean and needn't be a level. Weight in a distant band can pull a mark far out, and the centre too.", "The shares of the highest filled and the lowest empty state are means over any states that are degenerate with them. Those within 0.3 eV can differ, since a flatter band nearby can outweigh that state.", "The rest of the states lies in shells that aren't named, such as most elements' outer s, or in no orbital, as between the atoms. Most metals' empty p shells aren't projected on, so their neighbours' counts and shares take in part of that weight.", "These states are calculated without spin–orbit coupling, which would split Tl 6p.", "The remaining notes are on the crystal's structure and ground state.", "Without spin–orbit coupling, the gap in r²SCAN+rVV10 of a halide of Tl or Pb is typically about 10% too narrow.", "With spin–orbit coupling a gap in r²SCAN+rVV10 is usually too narrow, so it needn't be nearer the real one than the gap without."], "values": {"filled_shells": {"Tl 6s": {"electrons_per_atom": 1.9, "centre_eV": -3.15, "lower_mark_eV": -4.7, "upper_mark_eV": -0.4}, "Tl 6p": {"electrons_per_atom": 0.8, "centre_eV": null, "lower_mark_eV": null, "upper_mark_eV": -1.6}, "Cd 4d": {"electrons_per_atom": 10.0, "centre_eV": -7.01, "lower_mark_eV": -7.1, "upper_mark_eV": -6.7}, "Cl 3p": {"electrons_per_atom": 5.6, "centre_eV": -1.83, "lower_mark_eV": -3.3, "upper_mark_eV": -0.8}}, "shares_within_0.3_eV_of_the_valence_band_top_percent": {"Cl 3p": 72, "Tl 6s": 26, "the rest": 2}, "shares_within_0.3_eV_of_the_conduction_band_bottom_percent": {"Tl 6p": 75, "Cl 3p": 15, "Tl 6s": 1, "the rest": 10}, "shares_of_the_highest_filled_state_percent": {"Cl 3p": 74, "Tl 6s": 25, "the rest": 1}, "shares_of_the_lowest_empty_state_percent": {"Tl 6p": 76, "Cl 3p": 15, "the rest": 10}}, "structure": {"cell": {"a": 8.033, "c": 22.168}, "sites": [["Na", "9d", 0.5, 0, 0.5], ["Tl", "9e", 0.5, 0, 0], ["Cd", "3b", 0, 0, 0.5], ["Cl", "6c", 0, 0, 0.2361], ["Cl", "18h", 0.1584, 0.8416, 0.5667]], "relaxed_in": "r²SCAN+rVV10", "starting_structure": "a calculated one from the Alexandria database"}, "ground_state": {"method": "r²SCAN+rVV10", "program": "our DFT code", "energy_above_hull_meV_per_atom": 37, "magnetic_order": "none"}, "notes_on_the_results": {"notes": ["Part of Tl 6p lies far down, among the s bands, which pull its lower mark down to −14.1 eV, and can pull its centre too, which comes out at −4.66 eV, so neither is given as a value."]}, "run_times": {"this_property": ["Our DFT code, r²SCAN+rVV10 single point with density of states (15 atoms, 4×4×4 k-mesh, 9×9×9 k-mesh for the density of states): 31 s on 16 vCPUs (Intel Xeon)."]}}